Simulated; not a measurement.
{"material": "amorphous P₁₄Se₄₇Te₃₉", "nominal_atomic_percent": {"P": 14.0, "Se": 47.0, "Te": 39.0}, "how_its_cells_were_made": "A learned potential (a NEP) cooled 6 melts of about 100 atoms (starting temperature 1200 K) at 0.7 K/ps, under 0.3 GPa, and another, PET-MAD, annealed them. VASP, in r²SCAN+rVV10 without spin, then relaxed each glass's atoms and volume at 0 K. The melts were cooled under a load, which was chosen to bring six trial glasses near their measured densities. So fast a quench leaves more disorder than a real glass has, and the composition may really crystallise or unmix.", "cell": "Number 1 of 6. One cell's values scatter about the glass's.", "atoms_in_the_cell": {"P": 14, "Se": 47, "Te": 39}, "structure": {"method": "A learned potential's quench, last relaxed in r²SCAN+rVV10 by our DFT code.", "cubic_cell_side_angstrom": 14.719, "positions_angstrom": {"P": [[6.51, 1.87, 10.09], [5.22, 4.73, 11.13], [10.7, 5.08, 7.29], [11.64, 8.12, 14.13], [10.75, 9.44, 2.68], [13.13, 0.99, 2.2], [9.19, 0.7, 6.24], [6.8, 7.57, 11.42], [12.77, 1.12, 5.96], [9.93, 1.9, 0.87], [7.5, 1.1, 3.13], [9.97, 6.02, 2.85], [8.4, 4.15, 5.45], [6.35, 10.74, 12.54]], "Se": [[3.15, 0.73, 9.53], [2.77, 8.63, 6.67], [9.59, 0.52, 3.95], [11.77, 10.1, 13.24], [5.94, 2.1, 12.19], [8.42, 11.2, 12.87], [5.61, 10.74, 10.33], [1.21, 2.32, 3.38], [12.35, 8.16, 1.58], [1.19, 7.7, 1.23], [12.77, 3.12, 2.63], [10.86, 4.38, 9.28], [2.98, 5.15, 6.4], [8.04, 0.62, 0.93], [12.44, 6.45, 6.6], [9.7, 5.47, 0.53], [12.88, 6.66, 13.04], [8.54, 8.56, 8.83], [6.07, 3.87, 9.15], [11.51, 0.19, 0.81], [8.2, 13.37, 6.68], [5.41, 0.03, 9.32], [5.82, 8.64, 13.27], [11.69, 0.94, 10.44], [10.83, 11.18, 7.45], [7.07, 5.46, 12.3], [11.2, 14.64, 7.11], [12.34, 8.26, 9.72], [12.83, 14.43, 4.14], [1.77, 12.03, 8.43], [14.03, 11.79, 2.92], [9.65, 2.38, 13.36], [2.66, 11.55, 1.61], [8.67, 1.38, 9.84], [8.05, 4.82, 3.32], [6.37, 13.81, 3.35], [10.14, 11.27, 1.89], [8.6, 5.95, 6.85], [14.49, 0.52, 7.29], [10.64, 3.53, 5.59], [9.41, 7.51, 14.21], [0.19, 9.87, 11.59], [5.22, 12.2, 13.78], [11.95, 9.42, 4.53], [8.94, 8.04, 2.92], [6.78, 2.89, 5.93], [5.07, 6.9, 10.09]], "Te": [[3.4, 2.65, 6.69], [13.77, 4.46, 5.82], [7.81, 11.02, 9.16], [0.02, 12.56, 6.65], [5.88, 14.03, 5.85], [2.08, 6.36, 13.06], [1.47, 9.43, 9.3], [10.03, 8.98, 6.47], [0.22, 1.2, 11.04], [0.01, 13.15, 11.4], [0.5, 8.6, 5.34], [4.91, 6.06, 5.04], [10.38, 9.24, 10.95], [2.29, 10.11, 13.0], [0.96, 0.69, 1.27], [0.43, 10.71, 0.75], [3.0, 12.77, 12.42], [6.41, 9.77, 5.11], [4.17, 10.82, 6.33], [13.83, 5.33, 9.92], [4.02, 4.7, 2.7], [3.95, 8.78, 1.79], [3.56, 1.59, 4.12], [6.14, 10.43, 2.46], [1.72, 6.32, 10.21], [8.26, 13.81, 11.28], [0.15, 3.4, 8.25], [1.57, 12.19, 4.09], [5.44, 6.49, 1.18], [0.63, 6.64, 3.49], [11.03, 13.3, 11.06], [13.13, 10.35, 8.31], [2.88, 1.65, 11.93], [4.58, 3.18, 0.19], [12.08, 2.43, 12.58], [3.96, 0.69, 0.96], [13.06, 4.69, 0.23], [1.07, 4.08, 14.14], [14.08, 13.16, 14.13]]}}, "density": {"method": "The volume that VASP's r²SCAN+rVV10 gave after the learned potential's quench.", "known_error": "It was about 4% under the measured density in 32 chalcogenide glasses and films.", "g_per_cm3": 4.75}, "thermal_conductivity": {"method": "Calculated by the harmonic theory of Allen and Feldman, in r²SCAN+rVV10 without spin, by our plane-wave PAW DFT code. That relaxed the cell's atoms again at its volume, to 0.003 eV/Å, and found its force constants by perturbation theory, at 300 eV and Γ. They were interpolated to 4×4×4 wavevectors. The long-ranged forces of the Born charges are left out in this cell, where the filled and empty levels at that k-point, which may be a defect's, lie within 0.5 eV, and the levels there are smeared by 0.05 eV. A mode's diffusivity sums its couplings to the others by the heat flux, and we gave that sum's delta function a Gaussian's standard deviation of 0.32 meV, which is four spacings of the lower half of the modes. The modes have Bose–Einstein statistics, and the structure is frozen at every temperature. Anharmonicity, the long free paths of sound waves, any electrons' heat and a film's interfaces are left out.", "known_error": "It usually reads low, and it failed its check on changes. For about 35 chalcogenide glasses and films at room temperature, it gave a median of about 0.75 of the measured value, and 0.6 to 1.15 for eight in ten. Most bulk selenides read about 0.7, as did Ge₂Sb₂Te₅, the best-measured film, while one laboratory's films and two Te-rich glasses mostly read high. It followed the changes among bulk Ge–Ga–Se glasses, but among like tellurides it did worse than assuming none. Other temperatures are unchecked, and many such glasses soften or crystallise below 600 K.", "at_300_k_w_per_m_k": 0.135, "along_x_y_and_z_at_300_k_w_per_m_k": [0.129, 0.13, 0.146], "by_temperature_w_per_m_k": {"100 K": 0.127, "150 K": 0.132, "200 K": 0.134, "250 K": 0.134, "300 K": 0.135, "400 K": 0.136, "500 K": 0.136, "600 K": 0.136}}, "run_times": ["r²SCAN+rVV10 relaxation, perturbation theory and Allen–Feldman sums in our DFT code (100 atoms): 1,022 s on 16 vCPUs (AMD EPYC)."]}